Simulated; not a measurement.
{"series": "Al on the Si site of amorphous Si₃N₄ in a stack of Si₃N₄ on the polar faces of Al₀.₂₅Ga₀.₇₅N, by its depth at interface 1, the metal face, (0001), of Al₀.₂₅Ga₀.₇₅N under Si₃N₄", "what_changes": "its depth, and with it the local bonds and strain, and the potential of any built-in field, which in a glass is an accident of this small cell", "about": "These values are gathered from the members' own records, and the series may have further members that aren't given here. A pair of members is compared in the methods that have both. The methods disagree on it if two put it in opposite orders, each by more than any stated margin, and it's otherwise too close to tell if one is within that margin. Signs are counted likewise. A percentage is null where the mean size is within the margin. Agreement between methods doesn't show that they're right.", "quantities": [{"quantity": "the level +1/0, in eV over the valence edge of Al₀.₂₅Ga₀.₇₅N", "methods_and_checks": ["Plane-wave PAW DFT, with waves that fade out about a cutoff of 510 eV and end at 561, the one k-point (¼, ¼, ¼) and 0.01 eV of Gaussian smearing. The meta-GGA r²SCAN and the screened hybrid HSE06 each relaxed all the atoms, at a fixed lattice. Each cell is a periodic stack of 200 to 350 atoms or so, and a charge's images are corrected for in a model of layered dielectrics. Each charge has the lowest form that a search found near that site with the charge kept at the defect. Where a level lies outside the stack's gap, one of its charges is only metastable, and may lie several eV over a form that gives its carrier to the bands. A layer's band edges are calculated apart, in the same functional on a k-mesh, and lined up by the potential at its inner atoms. They are the bulk material's, and lack a thin layer's confinement, though a monolayer's are those of the lone sheet. A crystal's have r²SCAN's shift from spin–orbit coupling, which nothing else has, and a glass's lie in the tails of its bands. Against 10 measured levels of dangling bonds at Si and SiC under SiO₂, HSE06 was 0.58 eV off on average (28% of the gap). That failed our check, as it did no better between like cases than predicting no change. On Si its +1/0 levels were on average 0.31 eV too low (28%), and its 0/−1 levels 0.13 eV too high (12%). On SiC those of a C adatom over a second-layer C, which may not be the measured centre, were 2.01 eV too high (62%). On the hollow site, which was tried afterwards, its +1/0 level was 0.43 eV too low (13%), and its 0/−1 level 0.92 eV too high (28%). Against 46 measured levels of main-group defects in bulk crystals, placed in the middle of such stacks' channels, HSE06 gave a value for 43, and was 0.13 eV off on average (7% of the gap). That missed our marks, but beat predicting no change between like cases. Against 24 measured levels of transition metals placed likewise, HSE06 was 0.18 eV off on average (13% of the gap). That passed our check. Against 9 measured levels in insulators, which are less surely assigned, HSE06 gave a value for 7, and was 0.54 eV off on average (8% of the insulator's calculated gap), mostly too low. That missed our marks, but beat predicting no change between like cases. Against 36 measured valence offsets at insulators, HSE06 was 0.73 eV off on average (36% of their size), mostly too low. That missed our marks, but beat predicting no change between like cases. HSE06's isotropic hyperfine couplings were a median of 22% from 9 measured ones. That missed our marks, but beat predicting no change between like cases."], "members": [{"member": "1.7 Å into the amorphous Si₃N₄ from interface 1, the metal face, (0001), of Al₀.₂₅Ga₀.₇₅N under Si₃N₄ (at Si198, which was bonded to four N)", "note": "In HSE06's charge +1 the stack's own anions have bonded to each other (N243–N253), which takes two holes. A level that makes such a bond may be the stack's own, and the search reaches it beside only some defects.", "HSE06": 0.57, "HISS": 0.87, "TASK": -0.36, "r²SCAN": -0.19}, {"member": "2.6 Å into the amorphous Si₃N₄ from interface 1, the metal face, (0001), of Al₀.₂₅Ga₀.₇₅N under Si₃N₄ (at Si229, which was bonded to four N)", "note": "In HSE06 these two charges are never the lowest together. In charge 0 the atoms ended in different forms in HSE06 and r²SCAN, so part of their difference is one of structure. In HSE06's charge +2 and +1 the stack's own anions have bonded to each other (N285–N291), which takes two holes. A level that makes such a bond may be the stack's own, and the search reaches it beside only some defects. In HSE06's charge +2, +1, 0 and −1 one of the stack's own H atoms has left its bond (Al136–H159 and N155–H156), which makes another defect. Its energy and levels include that reaction. A cell of twice the area moves HSE06's energy of charge +2 by -0.27 eV and +1 by -0.32 eV, so the values aren't converged to better than that.", "HSE06": 1.35, "HISS": 1.93, "TASK": 0.38}], "agreement": {"margin": 0.05, "HISS against HSE06": {"on_each_member's_sign": {"agree": 2, "disagree": 0}, "on_each_pair's_order": {"agree": 1, "disagree": 0}, "mean_difference": 0.44, "mean_absolute_difference_as_percent_of_the_mean_size": 45.8, "mean_absolute_difference_in_changes_between_members_as_percent_of_their_mean_size": 35.9}, "TASK against HSE06": {"on_each_member's_sign": {"agree": 1, "disagree": 1}, "on_each_pair's_order": {"agree": 1, "disagree": 0}, "mean_difference": -0.95, "mean_absolute_difference_as_percent_of_the_mean_size": 99.0, "mean_absolute_difference_in_changes_between_members_as_percent_of_their_mean_size": 5.1}}}, {"quantity": "the level 0/−1, in eV over the valence edge of Al₀.₂₅Ga₀.₇₅N", "methods_and_checks": ["Plane-wave PAW DFT, with waves that fade out about a cutoff of 510 eV and end at 561, the one k-point (¼, ¼, ¼) and 0.01 eV of Gaussian smearing. The meta-GGA r²SCAN and the screened hybrid HSE06 each relaxed all the atoms, at a fixed lattice. Each cell is a periodic stack of 200 to 350 atoms or so, and a charge's images are corrected for in a model of layered dielectrics. Each charge has the lowest form that a search found near that site with the charge kept at the defect. Where a level lies outside the stack's gap, one of its charges is only metastable, and may lie several eV over a form that gives its carrier to the bands. A layer's band edges are calculated apart, in the same functional on a k-mesh, and lined up by the potential at its inner atoms. They are the bulk material's, and lack a thin layer's confinement, though a monolayer's are those of the lone sheet. A crystal's have r²SCAN's shift from spin–orbit coupling, which nothing else has, and a glass's lie in the tails of its bands. Against 10 measured levels of dangling bonds at Si and SiC under SiO₂, HSE06 was 0.58 eV off on average (28% of the gap). That failed our check, as it did no better between like cases than predicting no change. On Si its +1/0 levels were on average 0.31 eV too low (28%), and its 0/−1 levels 0.13 eV too high (12%). On SiC those of a C adatom over a second-layer C, which may not be the measured centre, were 2.01 eV too high (62%). On the hollow site, which was tried afterwards, its +1/0 level was 0.43 eV too low (13%), and its 0/−1 level 0.92 eV too high (28%). Against 46 measured levels of main-group defects in bulk crystals, placed in the middle of such stacks' channels, HSE06 gave a value for 43, and was 0.13 eV off on average (7% of the gap). That missed our marks, but beat predicting no change between like cases. Against 24 measured levels of transition metals placed likewise, HSE06 was 0.18 eV off on average (13% of the gap). That passed our check. Against 9 measured levels in insulators, which are less surely assigned, HSE06 gave a value for 7, and was 0.54 eV off on average (8% of the insulator's calculated gap), mostly too low. That missed our marks, but beat predicting no change between like cases. Against 36 measured valence offsets at insulators, HSE06 was 0.73 eV off on average (36% of their size), mostly too low. That missed our marks, but beat predicting no change between like cases. HSE06's isotropic hyperfine couplings were a median of 22% from 9 measured ones. That missed our marks, but beat predicting no change between like cases."], "members": [{"member": "1.7 Å into the amorphous Si₃N₄ from interface 1, the metal face, (0001), of Al₀.₂₅Ga₀.₇₅N under Si₃N₄ (at Si198, which was bonded to four N)", "note": "In HSE06's charge +1 the stack's own anions have bonded to each other (N243–N253), which takes two holes. A level that makes such a bond may be the stack's own, and the search reaches it beside only some defects.", "HSE06": 1.15, "HISS": 1.62, "TASK": 0.44, "r²SCAN": 0.61}, {"member": "2.6 Å into the amorphous Si₃N₄ from interface 1, the metal face, (0001), of Al₀.₂₅Ga₀.₇₅N under Si₃N₄ (at Si229, which was bonded to four N)", "note": "In HSE06 these two charges are never the lowest together. In charge 0 the atoms ended in different forms in HSE06 and r²SCAN, so part of their difference is one of structure. In HSE06's charge +2 and +1 the stack's own anions have bonded to each other (N285–N291), which takes two holes. A level that makes such a bond may be the stack's own, and the search reaches it beside only some defects. In HSE06's charge +2, +1, 0 and −1 one of the stack's own H atoms has left its bond (Al136–H159 and N155–H156), which makes another defect. Its energy and levels include that reaction. A cell of twice the area moves HSE06's energy of charge +2 by -0.27 eV and +1 by -0.32 eV, so the values aren't converged to better than that.", "HSE06": 0.95, "HISS": 1.3, "TASK": 0.49, "r²SCAN": 0.47}], "agreement": {"margin": 0.05, "HISS against HSE06": {"on_each_member's_sign": {"agree": 2, "disagree": 0}, "on_each_pair's_order": {"agree": 1, "disagree": 0}, "mean_difference": 0.41, "mean_absolute_difference_as_percent_of_the_mean_size": 39.0, "mean_absolute_difference_in_changes_between_members_as_percent_of_their_mean_size": 60.0}, "TASK against HSE06": {"on_each_member's_sign": {"agree": 2, "disagree": 0}, "on_each_pair's_order": {"agree": 0, "disagree": 0, "too_close_to_tell": 1}, "mean_difference": -0.585, "mean_absolute_difference_as_percent_of_the_mean_size": 55.7, "mean_absolute_difference_in_changes_between_members_as_percent_of_their_mean_size": 125.0}, "r²SCAN against HSE06": {"on_each_member's_sign": {"agree": 2, "disagree": 0}, "on_each_pair's_order": {"agree": 1, "disagree": 0}, "mean_difference": -0.51, "mean_absolute_difference_as_percent_of_the_mean_size": 48.6, "mean_absolute_difference_in_changes_between_members_as_percent_of_their_mean_size": 30.0}}}, {"quantity": "the formation energy of charge +1, in eV, with atoms exchanged with their elements and the Fermi level at the valence edge of Al₀.₂₅Ga₀.₇₅N", "methods_and_checks": ["Plane-wave PAW DFT, with waves that fade out about a cutoff of 510 eV and end at 561, the one k-point (¼, ¼, ¼) and 0.01 eV of Gaussian smearing. The meta-GGA r²SCAN and the screened hybrid HSE06 each relaxed all the atoms, at a fixed lattice. Each cell is a periodic stack of 200 to 350 atoms or so, and a charge's images are corrected for in a model of layered dielectrics. Each charge has the lowest form that a search found near that site with the charge kept at the defect. Where a level lies outside the stack's gap, one of its charges is only metastable, and may lie several eV over a form that gives its carrier to the bands. A layer's band edges are calculated apart, in the same functional on a k-mesh, and lined up by the potential at its inner atoms. They are the bulk material's, and lack a thin layer's confinement, though a monolayer's are those of the lone sheet. A crystal's have r²SCAN's shift from spin–orbit coupling, which nothing else has, and a glass's lie in the tails of its bands. Against 10 measured levels of dangling bonds at Si and SiC under SiO₂, HSE06 was 0.58 eV off on average (28% of the gap). That failed our check, as it did no better between like cases than predicting no change. On Si its +1/0 levels were on average 0.31 eV too low (28%), and its 0/−1 levels 0.13 eV too high (12%). On SiC those of a C adatom over a second-layer C, which may not be the measured centre, were 2.01 eV too high (62%). On the hollow site, which was tried afterwards, its +1/0 level was 0.43 eV too low (13%), and its 0/−1 level 0.92 eV too high (28%). Against 46 measured levels of main-group defects in bulk crystals, placed in the middle of such stacks' channels, HSE06 gave a value for 43, and was 0.13 eV off on average (7% of the gap). That missed our marks, but beat predicting no change between like cases. Against 24 measured levels of transition metals placed likewise, HSE06 was 0.18 eV off on average (13% of the gap). That passed our check. Against 9 measured levels in insulators, which are less surely assigned, HSE06 gave a value for 7, and was 0.54 eV off on average (8% of the insulator's calculated gap), mostly too low. That missed our marks, but beat predicting no change between like cases. Against 36 measured valence offsets at insulators, HSE06 was 0.73 eV off on average (36% of their size), mostly too low. That missed our marks, but beat predicting no change between like cases. HSE06's isotropic hyperfine couplings were a median of 22% from 9 measured ones. That missed our marks, but beat predicting no change between like cases."], "members": [{"member": "1.7 Å into the amorphous Si₃N₄ from interface 1, the metal face, (0001), of Al₀.₂₅Ga₀.₇₅N under Si₃N₄ (at Si198, which was bonded to four N)", "note": "In HSE06's charge +1 the stack's own anions have bonded to each other (N243–N253), which takes two holes. A level that makes such a bond may be the stack's own, and the search reaches it beside only some defects.", "HSE06": 1.06, "r²SCAN": 1.55}, {"member": "2.6 Å into the amorphous Si₃N₄ from interface 1, the metal face, (0001), of Al₀.₂₅Ga₀.₇₅N under Si₃N₄ (at Si229, which was bonded to four N)", "note": "In charge 0 the atoms ended in different forms in HSE06 and r²SCAN, so part of their difference is one of structure. In HSE06's charge +2 and +1 the stack's own anions have bonded to each other (N285–N291), which takes two holes. A level that makes such a bond may be the stack's own, and the search reaches it beside only some defects. In HSE06's charge +2, +1, 0 and −1 one of the stack's own H atoms has left its bond (Al136–H159 and N155–H156), which makes another defect. Its energy and levels include that reaction. A cell of twice the area moves HSE06's energy of charge +2 by -0.27 eV and +1 by -0.32 eV, so the values aren't converged to better than that.", "HSE06": 0.39, "HISS": -0.15}]}, {"quantity": "the formation energy of charge 0, in eV, with atoms exchanged with their elements", "methods_and_checks": ["Plane-wave PAW DFT, with waves that fade out about a cutoff of 510 eV and end at 561, the one k-point (¼, ¼, ¼) and 0.01 eV of Gaussian smearing. The meta-GGA r²SCAN and the screened hybrid HSE06 each relaxed all the atoms, at a fixed lattice. Each cell is a periodic stack of 200 to 350 atoms or so, and a charge's images are corrected for in a model of layered dielectrics. Each charge has the lowest form that a search found near that site with the charge kept at the defect. Where a level lies outside the stack's gap, one of its charges is only metastable, and may lie several eV over a form that gives its carrier to the bands. A layer's band edges are calculated apart, in the same functional on a k-mesh, and lined up by the potential at its inner atoms. They are the bulk material's, and lack a thin layer's confinement, though a monolayer's are those of the lone sheet. A crystal's have r²SCAN's shift from spin–orbit coupling, which nothing else has, and a glass's lie in the tails of its bands. Against 10 measured levels of dangling bonds at Si and SiC under SiO₂, HSE06 was 0.58 eV off on average (28% of the gap). That failed our check, as it did no better between like cases than predicting no change. On Si its +1/0 levels were on average 0.31 eV too low (28%), and its 0/−1 levels 0.13 eV too high (12%). On SiC those of a C adatom over a second-layer C, which may not be the measured centre, were 2.01 eV too high (62%). On the hollow site, which was tried afterwards, its +1/0 level was 0.43 eV too low (13%), and its 0/−1 level 0.92 eV too high (28%). Against 46 measured levels of main-group defects in bulk crystals, placed in the middle of such stacks' channels, HSE06 gave a value for 43, and was 0.13 eV off on average (7% of the gap). That missed our marks, but beat predicting no change between like cases. Against 24 measured levels of transition metals placed likewise, HSE06 was 0.18 eV off on average (13% of the gap). That passed our check. Against 9 measured levels in insulators, which are less surely assigned, HSE06 gave a value for 7, and was 0.54 eV off on average (8% of the insulator's calculated gap), mostly too low. That missed our marks, but beat predicting no change between like cases. Against 36 measured valence offsets at insulators, HSE06 was 0.73 eV off on average (36% of their size), mostly too low. That missed our marks, but beat predicting no change between like cases. HSE06's isotropic hyperfine couplings were a median of 22% from 9 measured ones. That missed our marks, but beat predicting no change between like cases."], "members": [{"member": "1.7 Å into the amorphous Si₃N₄ from interface 1, the metal face, (0001), of Al₀.₂₅Ga₀.₇₅N under Si₃N₄ (at Si198, which was bonded to four N)", "note": "In HSE06's charge +1 the stack's own anions have bonded to each other (N243–N253), which takes two holes. A level that makes such a bond may be the stack's own, and the search reaches it beside only some defects.", "HSE06": 1.62, "HISS": 1.62, "r²SCAN": 1.37}, {"member": "2.6 Å into the amorphous Si₃N₄ from interface 1, the metal face, (0001), of Al₀.₂₅Ga₀.₇₅N under Si₃N₄ (at Si229, which was bonded to four N)", "note": "In charge 0 the atoms ended in different forms in HSE06 and r²SCAN, so part of their difference is one of structure. In HSE06's charge +2 and +1 the stack's own anions have bonded to each other (N285–N291), which takes two holes. A level that makes such a bond may be the stack's own, and the search reaches it beside only some defects. In HSE06's charge +2, +1, 0 and −1 one of the stack's own H atoms has left its bond (Al136–H159 and N155–H156), which makes another defect. Its energy and levels include that reaction. A cell of twice the area moves HSE06's energy of charge +2 by -0.27 eV and +1 by -0.32 eV, so the values aren't converged to better than that.", "HSE06": 1.74, "HISS": 1.77, "r²SCAN": 1.53}], "agreement": {"margin": 0.05, "all methods": {"on_each_member's_sign": {"agree": 2, "disagree": 0}, "on_each_pair's_order": {"agree": 1, "disagree": 0}}, "HISS against HSE06": {"on_each_member's_sign": {"agree": 2, "disagree": 0}, "on_each_pair's_order": {"agree": 1, "disagree": 0}, "mean_difference": 0.015, "mean_absolute_difference_as_percent_of_the_mean_size": 0.9, "mean_absolute_difference_in_changes_between_members_as_percent_of_their_mean_size": 25.0}, "r²SCAN against HSE06": {"on_each_member's_sign": {"agree": 2, "disagree": 0}, "on_each_pair's_order": {"agree": 1, "disagree": 0}, "mean_difference": -0.23, "mean_absolute_difference_as_percent_of_the_mean_size": 13.7, "mean_absolute_difference_in_changes_between_members_as_percent_of_their_mean_size": 33.3}}}, {"quantity": "the formation energy of charge −1, in eV, with atoms exchanged with their elements and the Fermi level at the valence edge of Al₀.₂₅Ga₀.₇₅N", "methods_and_checks": ["Plane-wave PAW DFT, with waves that fade out about a cutoff of 510 eV and end at 561, the one k-point (¼, ¼, ¼) and 0.01 eV of Gaussian smearing. The meta-GGA r²SCAN and the screened hybrid HSE06 each relaxed all the atoms, at a fixed lattice. Each cell is a periodic stack of 200 to 350 atoms or so, and a charge's images are corrected for in a model of layered dielectrics. Each charge has the lowest form that a search found near that site with the charge kept at the defect. Where a level lies outside the stack's gap, one of its charges is only metastable, and may lie several eV over a form that gives its carrier to the bands. A layer's band edges are calculated apart, in the same functional on a k-mesh, and lined up by the potential at its inner atoms. They are the bulk material's, and lack a thin layer's confinement, though a monolayer's are those of the lone sheet. A crystal's have r²SCAN's shift from spin–orbit coupling, which nothing else has, and a glass's lie in the tails of its bands. Against 10 measured levels of dangling bonds at Si and SiC under SiO₂, HSE06 was 0.58 eV off on average (28% of the gap). That failed our check, as it did no better between like cases than predicting no change. On Si its +1/0 levels were on average 0.31 eV too low (28%), and its 0/−1 levels 0.13 eV too high (12%). On SiC those of a C adatom over a second-layer C, which may not be the measured centre, were 2.01 eV too high (62%). On the hollow site, which was tried afterwards, its +1/0 level was 0.43 eV too low (13%), and its 0/−1 level 0.92 eV too high (28%). Against 46 measured levels of main-group defects in bulk crystals, placed in the middle of such stacks' channels, HSE06 gave a value for 43, and was 0.13 eV off on average (7% of the gap). That missed our marks, but beat predicting no change between like cases. Against 24 measured levels of transition metals placed likewise, HSE06 was 0.18 eV off on average (13% of the gap). That passed our check. Against 9 measured levels in insulators, which are less surely assigned, HSE06 gave a value for 7, and was 0.54 eV off on average (8% of the insulator's calculated gap), mostly too low. That missed our marks, but beat predicting no change between like cases. Against 36 measured valence offsets at insulators, HSE06 was 0.73 eV off on average (36% of their size), mostly too low. That missed our marks, but beat predicting no change between like cases. HSE06's isotropic hyperfine couplings were a median of 22% from 9 measured ones. That missed our marks, but beat predicting no change between like cases."], "members": [{"member": "1.7 Å into the amorphous Si₃N₄ from interface 1, the metal face, (0001), of Al₀.₂₅Ga₀.₇₅N under Si₃N₄ (at Si198, which was bonded to four N)", "note": "In HSE06's charge +1 the stack's own anions have bonded to each other (N243–N253), which takes two holes. A level that makes such a bond may be the stack's own, and the search reaches it beside only some defects.", "HSE06": 2.77, "HISS": 3.24, "r²SCAN": 1.98}, {"member": "2.6 Å into the amorphous Si₃N₄ from interface 1, the metal face, (0001), of Al₀.₂₅Ga₀.₇₅N under Si₃N₄ (at Si229, which was bonded to four N)", "note": "In charge 0 the atoms ended in different forms in HSE06 and r²SCAN, so part of their difference is one of structure. In HSE06's charge +2 and +1 the stack's own anions have bonded to each other (N285–N291), which takes two holes. A level that makes such a bond may be the stack's own, and the search reaches it beside only some defects. In HSE06's charge +2, +1, 0 and −1 one of the stack's own H atoms has left its bond (Al136–H159 and N155–H156), which makes another defect. Its energy and levels include that reaction. A cell of twice the area moves HSE06's energy of charge +2 by -0.27 eV and +1 by -0.32 eV, so the values aren't converged to better than that.", "HSE06": 2.69, "HISS": 3.07, "r²SCAN": 2.0}], "agreement": {"margin": 0.05, "all methods": {"on_each_member's_sign": {"agree": 2, "disagree": 0}, "on_each_pair's_order": {"agree": 0, "disagree": 0, "too_close_to_tell": 1}}, "HISS against HSE06": {"on_each_member's_sign": {"agree": 2, "disagree": 0}, "on_each_pair's_order": {"agree": 1, "disagree": 0}, "mean_difference": 0.425, "mean_absolute_difference_as_percent_of_the_mean_size": 15.6, "mean_absolute_difference_in_changes_between_members_as_percent_of_their_mean_size": 112.5}, "r²SCAN against HSE06": {"on_each_member's_sign": {"agree": 2, "disagree": 0}, "on_each_pair's_order": {"agree": 0, "disagree": 0, "too_close_to_tell": 1}, "mean_difference": -0.74, "mean_absolute_difference_as_percent_of_the_mean_size": 27.1, "mean_absolute_difference_in_changes_between_members_as_percent_of_their_mean_size": 125.0}}}]}